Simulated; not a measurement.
{"formula": "Pt8In2Sb", "space_group": "P4/mmm", "property": "optical response and colour of a metal", "method": {"name": "r²SCAN", "program": "dft", "known_error": "In our tests on 21 metals, its reflectance near 633 nm missed the measured one by 4 percentage points in the median, but by 19 to 28 in copper, TiN and AuAl₂, and in an earlier test by 38 in VN."}, "notes": ["The spectrum is that of independent particles, without local fields or spin–orbit coupling. The free electrons' damping isn't calculated, but taken as 0.1 eV. The transitions between bands are smeared by 0.1 eV, and their lifetimes, which would smooth peaks and dips, are left out.", "A reflectance is a flat surface's at normal incidence, and the colour is that of its mirror reflection in daylight. They and ε are means over polarisations. The film is free-standing and has that mean ε, and the sunlight is AM1.5G. The sphere is far smaller than the wavelength, and a value for a range is a mean over photon energy.", "The lowest plasmon is taken as the first energy at which ε₁ rises through zero with an ε₂ under 2, or under 5 if that zero is sharp. The strongest peak of energy loss can lie far higher. Over 8 eV ε₁ often grazes zero, so the plasmon can be many eV wide, and another zero could have counted. Its energy hasn't been tested against measurement."], "values": {"unscreened_plasma_energy_of_free_electrons_eV": 3.28, "least_unscreened_plasma_energy_over_polarisations_eV": 3.19, "polarisation_of_plasmon_and_onset": "none, as they are those of the mean ε", "lowest_plasmon_eV": 22.4, "interband_onset_eV": null, "reflectance_percent": {"450 nm": 65, "550 nm": 66, "633 nm": 69, "650 nm": 68}, "permittivity_at_633_nm": {"ε1": -11, "ε2": 36}, "interband_ε2": {"0.5 eV": 30, "0.75 eV": 20, "1 eV": 37, "1.25 eV": 59, "1.5 eV": 62, "2 eV": 34, "3 eV": 12, "5 eV": 6.4}, "plasmonic_quality_−ε1/ε2_at_633_nm": 0.32, "colour_CIELAB": {"L*": 85, "a*": 1, "b*": 1, "C*": 2}, "sunlight_absorbed_by_an_opaque_piece_percent": 35, "daylight_through_a_10_nm_film_percent": 15, "width_of_hyperbolic_range_eV": 0.0, "absorption_of_a_small_sphere_in_water_um2_per_um3": {"400 to 700 nm": 13, "700 to 1350 nm": 2.3}, "mean_interband_ε2_from_800_to_2500_nm": 41}, "structure": {"cell": {"a": 4.021, "c": 11.586}, "sites": [["Pt", "2e", 0, 0.5, 0.5], ["Pt", "2g", 0, 0, 0.328], ["Pt", "4i", 0, 0.5, 0.1534], ["In", "2h", 0.5, 0.5, 0.3268], ["Sb", "1a", 0, 0, 0]], "relaxed_in": "r²SCAN", "starting_structure": "a calculated one, made by putting other elements into a structure from the Materials Project or the Crystallography Open Database and relaxing it with the learned potential PET-OMat"}, "ground_state": {"method": "r²SCAN", "program": "dft", "energy_above_hull_meV_per_atom": 0, "magnetic_order": "none"}, "notes_on_the_results": {"notes": ["The free electrons' plasma energy is 3.28 eV (3.3 across c and 3.2 along c). The mean ε₁ first rises through zero at 0.60 eV, but with an ε₂ of 27 that is too damped to count as a plasmon. The lowest zero that is sharp, or has little loss, is the plasmon at 22.40 eV.", "Up to 8 eV, the mean ε₂ of the transitions between bands has a local peak of 63 at 1.4 eV. It is already over 1 at 0.3 eV, the lowest energy that is looked at, so no onset is given. A clear window, in which it stays under 1 just above the plasmon, is looked for only where the plasmon lies under 5 eV.", "At 633 nm, depending on the polarisation, it reflects 68% across c and 70% along c, a contrast of 2 points.", "The absorption of a small sphere of it in water has no strong, clear peak between 0.5 and 5 eV, but rises to 66 μm² per μm³ by 5 eV. The sphere's plasmon needs ε₁ near −3.5 and a small ε₂.", "From 6.31 eV to 6.80 eV, ε₁ is negative for one polarisation and positive for another, and that is the widest of several such stretches. But to count as hyperbolic it has to be larger in size than ε₂ in both, and no such range is 0.05 eV wide. Within that stretch it comes nearest at 6.52 eV, where ε is −0.26 + 6.2i across c and 1.5 + 6.5i along c."]}, "run_times": {"this_property": ["r²SCAN single point with independent-particle optics (11 atoms, 324 k-points, 162-point k-mesh for the optics, 191 bands, k·p interpolation between the k-points): 2.7 min on 4 vCPUs (AMD EPYC)."]}}